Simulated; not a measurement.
{"material": "amorphous SiO₂/largely crystalline HfO₂ with an oxide layer of 75% Dy and 25% La", "family": "dipole layers between amorphous silica and largely crystalline hafnia", "design": {"dopant": "La", "codopant": "Dy", "share": 75}, "added_cations_1e14_per_cm2": {"Dy": 5.44, "La": 1.81}, "method": "Learned potentials made this structure. NEP89 quenched the two films, and PET-MAD relaxed them, and then, with every mass set to 25 u, melted the middle of the stack at 5000 K, held it at 3200 K for 4.5 ps, cooled it to 1400 K in 9 ps and then to 100 K, and relaxed it. r²SCAN in our DFT code at 500 eV (PAW, Γ point, dipole correction) then relaxed it for up to 12 steps, towards 0.12 eV/Å. Atoms tagged 0 stayed where the potentials put them, and those tagged 2 moved as one body. The undoped stacks' and crystalline oxides' values were calculated beforehand in our DFT code, with the same PAW files. A threshold shift is the vacuum step of a blank, which is the same stack with a layer of HfO₂, less this stack's. The learned potential is poor for open 4f shells, so it melted Y in place of Dy, and only the DFT relaxation tells the two apart. There Dy is trivalent, with its 4f electrons held in the core, so their levels are left out of the gap.", "check_against_measurements": "This method missed its check: for six elements, differences between mean shifts were 0.32 V off, where 0.25 was allowed and predicting no change gives 0.44. That supports a large change's direction, and not its size. The other quantities are unchecked. Measured with Dy alone, in other stacks: about −0.25 V from a 1 nm cap, of which an unknown share reached the interface (Van Elshocht et al., Journal of Vacuum Science and Technology B 27, 209, 2009).", "limits": "There is no silicon channel, gate metal or fixed charge, and the layer was put at the interface by hand. The potentials have no explicit long-range electrostatics. PET-MAD's energies favour large dipoles more than r²SCAN's do, so it probably exaggerates differences between layers. The slab's free faces can set its gap. The melt's height is fixed by an assumed volume for each oxide, which the added thickness mostly repeats.", "note": "This is one small glass. Its step scatters from glass to glass by 0.6 to 1.2 V, depending on the layer, so only the mean of many is a prediction. A state's shares are as our DFT code divides it among the atoms, and another division would give other shares.", "caution": "Some of these results are doubtful; see the notes after them.", "zero_of_the_shifts": "The blank only adds HfO₂ to HfO₂, which should shift nothing, yet its vacuum step lies 0.26 ± 0.05 V from that of the stack with no layer, for an unknown cause. So the zero of these shifts is unsure by about that much, and those from the blank were mostly more negative than the measured ones.", "threshold_shift_of_all_cells_V": {"mean": -0.403, "standard_error": 0.076, "cells": 128, "mean_from_the_stack_with_no_layer": -0.138}, "r2SCAN": {"vacuum_step_hafnia_less_silica_eV": -0.684, "slab_gap_eV": 4.562, "highest_filled_state_shares": {"O": 0.94, "Si": 0.0, "Hf": 0.03, "Dy": 0.02, "La": 0.0}, "lowest_empty_state_shares": {"O": 0.4, "Si": 0.0, "Hf": 0.6, "Dy": 0.0, "La": 0.0}, "threshold_shift_V": -0.744, "largest_force_left_eV_per_angstrom": 0.119, "dopants": {"Dy": {"effective_coordination_number": 5.16, "oxygen_bond_angstrom": 2.249, "share_of_its_oxygens_on_Si": 0.5, "share_of_its_oxygens_on_Hf": 0.46}, "La": {"effective_coordination_number": 4.58, "oxygen_bond_angstrom": 2.359, "share_of_its_oxygens_on_Si": 0.44, "share_of_its_oxygens_on_Hf": 0.56}}, "Si_O_Si_bridges": 42, "oxygens_on_one_Si": 12, "O_O_bonds": 0}, "structure_from_the_learned_potentials": {"cell_angstrom": [10.5, 10.5, 29.0], "elements": "O Si Si Si O O O Si O O O Si Si O Si O Si Si Si O Si O O Si O O O Si Si O O O O O Si O O Si O O Si O O O O Si O O Si O O O O Si O Si O O O Si Si O O Si O O O O O O O O O O O O O O O Hf O O O Hf O O O Hf O O Hf O Hf O O O O Hf O O O Hf O O Hf O O Hf Hf Hf O O O Hf O Hf O O O O O Hf Hf Hf Hf O O O Hf Hf O O Hf O O O Hf Hf Hf O Hf O O O O O Dy Dy O O O O O O Dy La O O Dy O La Dy Dy O", "tags": "00111100000110111001000110100110001110100111110011010100111110001101111012212111111212121221211121122221122121122121221212122111122212221121222111111111111111111111", "positions_angstrom": [[3.377, 3.662, 5.745], [4.443, 4.417, 6.728], [7.365, 6.856, 8.763], [0.097, 5.373, 15.516], [7.16, 8.453, 11.304], [0.918, 7.443, 12.517], [4.053, 10.207, 8.193], [3.452, 9.07, 7.19], [10.32, 10.194, 5.558], [0.429, 7.787, 6.841], [9.6, 4.135, 7.056], [3.321, 10.195, 12.006], [5.014, 0.324, 9.392], [0.727, 4.237, 5.101], [8.479, 1.365, 12.637], [2.034, 0.676, 12.168], [1.883, 7.5, 11.184], [1.226, 7.245, 8.19], [0.24, 4.218, 8.175], [2.295, 8.742, 14.668], [5.361, 7.169, 6.673], [0.87, 9.965, 8.013], [9.397, 2.346, 5.067], [6.996, 6.808, 11.59], [0.781, 1.313, 9.815], [4.699, 8.564, 6.286], [8.014, 0.162, 11.599], [9.644, 3.925, 5.469], [10.428, 0.563, 8.688], [2.785, 8.802, 11.439], [9.145, 10.433, 9.414], [4.219, 6.012, 6.606], [7.773, 5.666, 7.7], [6.551, 6.678, 5.681], [1.105, 1.717, 12.978], [4.764, 4.322, 10.808], [0.024, 3.792, 9.729], [0.819, 9.331, 6.513], [0.945, 6.698, 15.002], [2.749, 7.837, 8.028], [1.814, 3.294, 5.947], [8.222, 8.205, 9.056], [1.822, 2.102, 14.364], [10.248, 4.392, 14.286], [3.744, 4.886, 13.24], [0.919, 8.088, 14.064], [6.019, 4.172, 6.336], [0.948, 5.666, 8.286], [7.872, 9.574, 10.057], [6.506, 10.222, 9.386], [9.992, 1.498, 7.435], [7.458, 1.119, 13.901], [1.41, 1.772, 5.537], [4.215, 3.306, 9.683], [2.364, 9.515, 6.062], [7.235, 5.285, 6.191], [8.065, 6.205, 12.609], [5.053, 1.95, 9.377], [0.979, 7.611, 9.816], [1.155, 2.756, 10.364], [4.198, 5.488, 11.839], [4.112, 3.984, 8.253], [5.928, 7.349, 8.201], [10.37, 1.303, 5.853], [7.281, 6.048, 10.164], [0.866, 2.994, 11.954], [1.483, 3.366, 7.545], [8.422, 2.852, 12.068], [4.442, 0.072, 10.897], [10.092, 8.88, 14.414], [2.694, 2.995, 10.138], [8.346, 4.826, 5.074], [10.313, 1.527, 18.298], [3.342, 5.186, 22.115], [10.341, 10.435, 22.112], [8.564, 1.276, 20.263], [6.841, 7.714, 21.925], [6.327, 3.689, 17.779], [3.222, 3.9, 18.131], [3.379, 7.897, 19.827], [5.109, 6.452, 20.201], [1.553, 1.27, 20.244], [0.792, 7.012, 17.946], [10.342, 3.712, 23.501], [3.207, 9.096, 17.958], [8.59, 2.419, 23.872], [1.535, 3.756, 20.055], [1.591, 1.049, 22.395], [3.33, 1.156, 18.353], [5.091, 7.671, 23.88], [3.342, 3.711, 23.498], [8.525, 0.296, 16.498], [5.093, 1.048, 22.395], [7.437, 9.015, 18.482], [1.571, 6.423, 20.31], [6.691, 1.181, 18.322], [3.34, 2.46, 21.911], [8.568, 0.182, 18.489], [5.025, 1.238, 20.264], [1.595, 4.859, 23.932], [3.341, 10.433, 22.109], [8.591, 6.304, 22.412], [1.591, 2.418, 23.865], [5.42, 6.589, 11.976], [1.586, 5.125, 18.539], [8.592, 10.115, 23.929], [10.342, 5.188, 22.119], [6.823, 7.558, 19.715], [10.34, 8.968, 23.507], [1.512, 0.029, 18.568], [10.203, 4.374, 18.428], [5.092, 2.417, 23.867], [10.334, 2.464, 21.914], [8.255, 4.637, 17.709], [5.092, 4.858, 23.93], [0.076, 7.739, 19.717], [10.332, 7.715, 21.926], [8.589, 7.672, 23.887], [1.699, 9.022, 20.045], [6.84, 2.462, 21.912], [6.824, 6.217, 18.145], [8.591, 1.052, 22.397], [6.597, 2.644, 19.772], [5.094, 6.3, 22.408], [6.843, 3.711, 23.5], [10.15, 9.432, 18.665], [3.287, 6.47, 18.44], [4.564, 2.34, 15.389], [4.96, 10.453, 18.443], [3.342, 8.967, 23.504], [6.844, 5.187, 22.117], [1.593, 10.114, 23.926], [10.185, 2.822, 19.835], [5.09, 10.114, 23.926], [1.589, 7.672, 23.879], [8.593, 4.86, 23.933], [4.94, 5.169, 18.266], [3.27, 2.618, 19.792], [6.842, 8.966, 23.506], [4.98, 3.818, 19.959], [1.592, 6.301, 22.409], [6.842, 10.434, 22.112], [3.339, 7.712, 21.923], [8.705, 6.895, 20.172], [1.448, 0.346, 16.572], [1.342, 4.694, 16.372], [9.457, 4.637, 12.306], [6.362, 9.809, 13.016], [2.884, 6.216, 11.125], [6.878, 8.525, 14.492], [8.268, 3.769, 19.66], [4.179, 10.255, 13.369], [8.432, 3.146, 16.42], [5.135, 8.938, 19.771], [3.36, 4.07, 15.16], [10.259, 1.793, 15.855], [10.069, 1.191, 13.262], [5.233, 10.449, 16.471], [2.677, 7.388, 16.49], [9.24, 5.865, 16.292], [8.405, 8.332, 15.89], [6.594, 1.813, 16.065], [3.346, 0.433, 15.391], [4.265, 5.703, 16.313]]}, "structure_after_r2SCAN": {"cell_angstrom": [10.5, 10.5, 29.0], "elements": "O Si Si Si O O O Si O O O Si Si O Si O Si Si Si O Si O O Si O O O Si Si O O O O O Si O O Si O O Si O O O O Si O O Si O O O O Si O Si O O O Si Si O O Si O O O O O O O O O O O O O O O Hf O O O Hf O O O Hf O O Hf O Hf O O O O Hf O O O Hf O O Hf O O Hf Hf Hf O O O Hf O Hf O O O O O Hf Hf Hf Hf O O O Hf Hf O O Hf O O O Hf Hf Hf O Hf O O O O O Dy Dy O O O O O O Dy La O O Dy O La Dy Dy O", "tags": "00111100000110111001000110100110001110100111110011010100111110001101111012212111111212121221211121122221122121122121221212122111122212221121222111111111111111111111", "positions_angstrom": [[3.377, 3.662, 5.745], [4.443, 4.417, 6.728], [7.313, 6.774, 8.812], [-0.17, 4.914, 15.289], [6.905, 8.221, 11.242], [0.749, 7.234, 12.403], [4.053, 10.207, 8.193], [3.452, 9.07, 7.19], [10.32, 10.194, 5.558], [0.429, 7.787, 6.841], [9.6, 4.135, 7.056], [3.267, 9.988, 11.905], [5.028, 0.248, 9.384], [0.727, 4.237, 5.101], [8.398, 1.086, 12.442], [2.035, 0.535, 12.003], [1.785, 7.328, 11.138], [1.226, 7.245, 8.19], [0.24, 4.218, 8.175], [2.151, 8.171, 14.556], [5.361, 7.169, 6.673], [0.87, 9.965, 8.013], [9.397, 2.346, 5.067], [6.808, 6.619, 11.619], [0.72, 1.293, 9.841], [4.699, 8.564, 6.286], [7.948, -0.148, 11.452], [9.644, 3.925, 5.469], [10.428, 0.563, 8.688], [2.721, 8.609, 11.34], [9.12, 10.375, 9.304], [4.219, 6.012, 6.606], [7.773, 5.666, 7.7], [6.551, 6.678, 5.681], [1.019, 1.47, 12.845], [4.731, 4.172, 10.819], [0.025, 3.781, 9.738], [0.819, 9.331, 6.513], [0.338, 6.442, 14.884], [2.749, 7.837, 8.028], [1.814, 3.294, 5.947], [8.248, 8.071, 9.122], [1.582, 1.642, 14.329], [10.03, 4.06, 13.975], [3.497, 4.547, 13.158], [0.687, 7.796, 13.966], [6.019, 4.172, 6.336], [0.948, 5.666, 8.286], [7.861, 9.491, 9.958], [6.498, 10.119, 9.275], [9.992, 1.498, 7.435], [7.456, 0.758, 13.742], [1.41, 1.772, 5.537], [4.203, 3.223, 9.646], [2.364, 9.515, 6.062], [7.235, 5.285, 6.191], [7.906, 5.968, 12.601], [5.048, 1.871, 9.383], [0.908, 7.578, 9.781], [1.152, 2.722, 10.362], [4.038, 5.266, 11.845], [4.112, 3.984, 8.253], [5.928, 7.349, 8.201], [10.37, 1.303, 5.853], [7.149, 5.892, 10.162], [0.861, 2.854, 11.95], [1.483, 3.366, 7.545], [8.275, 2.551, 11.84], [4.468, -0.1, 10.88], [9.957, 8.779, 14.264], [2.675, 2.913, 10.063], [8.346, 4.826, 5.074], [9.999, 0.653, 18.036], [3.05, 4.319, 21.848], [10.049, 9.568, 21.845], [8.283, 0.436, 20.023], [6.549, 6.846, 21.658], [6.088, 2.875, 17.529], [2.932, 3.092, 17.808], [3.077, 7.066, 19.58], [4.821, 5.599, 19.936], [1.267, 0.441, 19.965], [0.523, 6.244, 17.744], [10.05, 2.845, 23.234], [2.928, 8.277, 17.751], [8.298, 1.551, 23.605], [1.278, 2.925, 19.784], [1.3, 0.182, 22.128], [3.066, 0.333, 18.056], [4.799, 6.804, 23.613], [3.05, 2.844, 23.231], [8.133, -0.567, 16.285], [4.801, 0.181, 22.128], [7.094, 8.212, 18.273], [1.279, 5.578, 20.052], [6.426, 0.387, 18.118], [3.048, 1.592, 21.644], [8.266, -0.654, 18.275], [4.74, 0.402, 19.999], [1.303, 3.991, 23.665], [3.05, 9.566, 21.842], [8.3, 5.437, 22.145], [1.299, 1.551, 23.598], [5.252, 6.347, 12.048], [1.32, 4.336, 18.285], [8.3, 9.248, 23.662], [10.05, 4.321, 21.852], [6.535, 6.711, 19.464], [10.049, 8.101, 23.24], [1.211, -0.816, 18.331], [9.999, 3.491, 18.082], [4.8, 1.55, 23.6], [10.042, 1.596, 21.647], [8.035, 3.816, 17.454], [4.8, 3.99, 23.663], [-0.224, 6.92, 19.479], [10.041, 6.848, 21.659], [8.297, 6.805, 23.62], [1.398, 8.194, 19.818], [6.548, 1.594, 21.645], [6.553, 5.383, 17.913], [8.299, 0.184, 22.13], [6.34, 1.84, 19.541], [4.802, 5.433, 22.141], [6.551, 2.843, 23.233], [9.838, 8.586, 18.411], [3.012, 5.648, 18.193], [4.366, 1.701, 15.205], [4.712, 9.62, 18.244], [3.05, 8.099, 23.237], [6.552, 4.319, 21.85], [1.301, 9.246, 23.659], [9.944, 1.966, 19.551], [4.799, 9.246, 23.66], [1.297, 6.805, 23.612], [8.302, 3.992, 23.666], [4.687, 4.379, 18.015], [2.992, 1.795, 19.499], [6.55, 8.099, 23.239], [4.69, 2.977, 19.683], [1.3, 5.434, 22.142], [6.551, 9.566, 21.845], [3.047, 6.844, 21.656], [8.414, 6.039, 19.911], [1.166, -0.466, 16.359], [1.217, 4.383, 16.028], [9.241, 4.393, 12.062], [6.205, 9.548, 12.872], [2.754, 6.018, 11.084], [6.671, 8.091, 14.197], [8.041, 2.931, 19.393], [4.038, 9.903, 13.302], [8.248, 2.345, 16.182], [4.838, 8.085, 19.555], [3.154, 3.427, 14.964], [9.899, 0.706, 15.501], [9.996, 0.871, 12.913], [4.989, 9.725, 16.277], [2.407, 6.613, 16.257], [8.949, 5.159, 16.131], [8.186, 7.608, 15.516], [6.342, 1.141, 15.942], [3.125, -0.191, 15.342], [4.106, 5.001, 16.11]]}, "notes_on_the_results": {"known_limit": "Where our DFT code holds a lanthanide's 4f shell in the core, it uses pslibrary's PAW files with an added f projector. That projector was set by agreement with VASP, so a repeat in VASP isn't wholly independent. "}, "run_times": ["melt and quench of 2 cells with the learned potential PET-MAD, 64 runs (164 atoms): 2,496 to 7,906 s each on 4 vCPUs (AMD EPYC, Intel Xeon).", "r²SCAN relaxation in our DFT code, 128 runs (164 atoms): 144 to 1,318 s each on 16 vCPUs (AMD EPYC, Intel Xeon).", "HSE06 single point in our DFT code, 4 runs (164 atoms): 440 to 667 s each on 16 vCPUs (AMD EPYC)."]}